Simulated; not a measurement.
{"formula": "Fe2CoGaN", "space_group": "P4/mmm", "property": "plasma frequency and Fermi velocity", "method": {"name": "r²SCAN", "program": "The DFT code and BoltzTraP2 26.3.1", "known_error": "In our tests on 28 metals, its plasma frequencies missed the measured ones by 13% in the median and were mostly too high, most of all in the magnets Fe and FeSn, at 1.7 and 2.6 times the measured."}, "notes": ["BoltzTraP2 interpolated the bands from 336 irreducible k-points. The sums over the Fermi surface are at 300 K, without spin–orbit coupling. The plasma frequency is Drude's, unscreened. All electrons are taken to have one mean free path λ, which isn't calculated. Correlations that make electrons heavier are left out.", "These are the figures of the magnetic order that is given, and can change much with that order.", "The remaining notes are on the crystal's structure and ground state.", "r²SCAN can give a metal moments that are too large, or that the real one lacks, and can choose the wrong order."], "structure": {"cell": {"a": 3.765, "c": 3.793}, "sites": [["Fe", "2e", 0, 0.5, 0.5], ["Co", "1a", 0, 0, 0], ["Ga", "1c", 0.5, 0.5, 0], ["N", "1b", 0, 0, 0.5]], "relaxed_in": "r²SCAN", "starting_structure": "a calculated one from the Alexandria database"}, "values": {"plasma_frequency_eV": 3.25, "rms_fermi_velocity_1e5_m_per_s": 2.78, "resistivity_times_mean_free_path_1e-16_ohm_m2": 15.4, "lowest_plasma_frequency_eV": 2.77, "highest_plasma_frequency_eV": 3.47, "resistivity_times_mean_free_path_along_best_axis_1e-16_ohm_m2": 13.3, "resistivity_times_mean_free_path_along_worst_axis_1e-16_ohm_m2": 22.8, "spin_polarisation_of_current_percent": 20}, "ground_state": {"method": "r²SCAN", "program": "dft", "energy_above_hull_meV_per_atom": 282, "magnetic_order": "ferromagnetic"}, "notes_on_the_results": {"notes": ["The plasma frequency is 3.47 eV in the ab plane and 2.77 along c, with a root mean square of 3.25.", "The resistivity times λ is 13.3 × 10⁻¹⁶ Ω m² in the ab plane and 22.8 along c, with a harmonic mean of 15.4.", "The mean plasma frequency is 2.52 eV for the majority spin and 2.06 eV for the minority spin, which add in squares. In these sums the two spins have 0.10 and 0.47 states per eV and atom, with root-mean-square velocities of 5.11 and 1.94 × 10⁵ m/s. With one relaxation time, the current's spin polarisation is 20%, in favour of the majority spin."]}, "run_times": {"this_property": ["r²SCAN single point with band energies (5 atoms, 1,600 k-points, bands at 135 k-points, spin-polarised): 17 s on 4 vCPUs (AMD EPYC).", "r²SCAN single point with band energies, 2 runs (5 atoms, 1,600 k-points, spin-polarised): 8 s (bands at 320 k-points) and 15 s (bands at 336 k-points) on 16 vCPUs (AMD EPYC).", "BoltzTraP2, band interpolation and Boltzmann transport, 2 runs (5 atoms, 8 bands): 12 s (135 irreducible k-points) and 13 s (336 irreducible k-points) on 4 vCPUs (Intel Xeon).", "Together these used 8.9 vCPU-minutes."]}}